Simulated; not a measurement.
{"formula": "C4H4CdN4O6", "space_group": "P2_1/c", "property": "surface energy and band edges", "of": {"face": "(0 0 1)", "terminations": ["O (out of CHO), with O at 0.38 Å, N (out of HN) at 0.79 Å, O (out of HO) at 1.44 Å and O at 1.63 Å beneath it as cut", "H (out of HO), with H (out of HN) at 0.71 Å, N at 0.90 Å, C at 0.99 Å, N at 1.20 Å, CH (out of CHO) at 1.37 Å, C at 1.73 Å, H at 1.82 Å, C at 2.01 Å, C at 2.42 Å, H at 2.60 Å, C at 2.69 Å, CHO at 3.03 Å, N at 3.23 Å, O at 3.35 Å, C at 3.44 Å, N at 3.53 Å, HN at 3.74 Å, HO at 4.42 Å, O at 4.60 Å, N at 4.78 Å, Cd at 4.92 Å, O at 5.00 Å, 2 O at 5.36 Å, O at 5.71 Å, Cd at 5.79 Å, N at 5.93 Å, O at 6.11 Å, HO at 6.29 Å, HN at 6.97 Å, N at 7.19 Å, C at 7.27 Å, O at 7.36 Å, N at 7.48 Å and CHO at 7.68 Å beneath it as cut"]}, "method": {"name": "r²SCAN+rVV10 on a slab, with HSE06 for the band edges that are marked so", "program": "dft", "known_error": "In our tests on ten faces, ionisation energies were on average 0.4 eV off in HSE06 and 0.8 in r²SCAN, and up to 1.1 and 1.7 too low (MgO), and seven faces' affinities 0.3 and 0.4 eV off on average, and up to 0.9 and 1.2; the surface energy is untested."}, "notes": ["The band edges are the crystal's own, and leave out the face's states in the gap, which either side may hold.", "Layers, chains or molecules can stay where the learned potential left them, with forces under the limit, so the outer atoms' moves are unsure.", "The cut isn't flat, but goes round some atoms.", "The cut breaks 3.1 Cd–N (2.32 to 2.35 Å) bonds per nm², for the two new faces together.", "The slab's two sides differ, so its energy and stress are their means, and any pair of numbers is in the order of the terminations.", "The slab is bare and stoichiometric. A learned potential (PET-OMat) chose its cut and starting positions, from which r²SCAN+rVV10 relaxed it, with its middle held. A reconstruction may have been missed.", "The remaining notes are on the crystal's structure and ground state.", "The gap in r²SCAN+rVV10 is typically 20 to 30% too narrow, by our tests."], "values": {"mean_surface_energy_J_per_m2": 0.34, "ionisation_energy_eV": [8.33, 6.59], "electron_affinity_eV": [5.46, 3.72], "ionisation_energy_hse06_eV": [9.28, 7.52], "electron_affinity_hse06_eV": [5.02, 3.26], "filled_surface_states_above_valence_top_eV": 0.8, "mean_tensile_surface_stress_averaged_over_directions_N_per_m": 0.2, "outer_atoms_move_out_from_slab_middle_A": [{"O": -0.1}, {"H": 0.12}]}, "structure": {"cell": {"a": 7.049, "b": 9.264, "c": 14.266, "beta": 118.25}, "sites": [["Cd", "4e", 0.1423, 0.0656, 0.2844], ["C", "4e", 0.1212, 0.0534, 0.5976], ["C", "4e", 0.1335, 0.0357, 0.9619], ["C", "4e", 0.1739, 0.0756, 0.5165], ["C", "4e", 0.1836, 0.0659, 0.0663], ["O", "4e", 0.023, 0.7025, 0.7494], ["O", "4e", 0.2657, 0.6287, 0.3101], ["O", "4e", 0.2695, 0.7446, 0.5905], ["O", "4e", 0.3615, 0.6458, 0.8255], ["O", "4e", 0.4218, 0.1937, 0.278], ["O", "4e", 0.4778, 0.1683, 0.4398], ["N", "4e", 0.0495, 0.0303, 0.1043], ["N", "4e", 0.0531, 0.0222, 0.4191], ["N", "4e", 0.2211, 0.7412, 0.7959], ["N", "4e", 0.4521, 0.7075, 0.1228], ["H", "4e", 0.2217, 0.0972, 0.6762], ["H", "4e", 0.2431, 0.0652, 0.9316], ["H", "4e", 0.3165, 0.1354, 0.5311], ["H", "4e", 0.3346, 0.1172, 0.12]], "relaxed_in": "r²SCAN+rVV10", "starting_structure": "a measured one from the Crystallography Open Database", "slab": {"atoms": 152, "thickness_A": 25.1, "surface_cell": {"a": 7.05, "b": 9.26, "gamma": 90.0}}}, "ground_state": {"method": "r²SCAN+rVV10", "program": "dft", "energy_above_hull_meV_per_atom": 601, "magnetic_order": "none"}, "run_times": {"this_property": ["The learned potential PET-OMat, first guess at the structure, which DFT may not use (76 atoms): 34 s on 4 vCPUs (Intel Xeon).", "The learned potential PET-OMat, screening and relaxations of candidate slabs, 5 runs: from 14 s (at most 128 atoms) to 16 min (at most 200 atoms, 6 faces) on 16 vCPUs, summing to 35 min.", "r²SCAN+rVV10 relaxation in a fixed cell, 7 runs (cell with vacuum): from 84 s (76 atoms, 6 k-points, 12 steps) to 7.9 min (152 atoms, 6 k-points, 21 steps) on 16 vCPUs, summing to 25 min.", "r²SCAN+rVV10 single point, 13 runs: from 9 s (76 atoms, 18 k-points) to 3.4 min (228 atoms, 6 k-points, cell with vacuum) on 16 vCPUs, summing to 11 min.", "r²SCAN+rVV10 single point with band energies, 5 runs: from 7 s (76 atoms, 12 k-points, bands at 1 k-point) to 5.3 min (228 atoms, 6 k-points, bands at 17 k-points, cell with vacuum) on 16 vCPUs, summing to 12 min.", "HSE06 single point with band energies (76 atoms, 12 k-points, bands at 4 k-points): 77 s on 32 vCPUs (Intel Xeon).", "HSE06 single point, 2 runs (cell with vacuum): 39 s (76 atoms, 4 k-points) and 4.2 min (152 atoms, 2 k-points) on 16 vCPUs.", "Together these used 24 vCPU-hours.", "These runs were for 4 cuts of its faces together."]}}